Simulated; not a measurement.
{"formula": "ZnGa2Se2S2", "space_group": "C2", "property": "Pockels effect", "method": {"name": "r²SCAN perturbation theory for χ⁽²⁾, the Raman tensors, the Born charges and the vibrations at Γ, in a clamped cell at 0 K and at low optical frequency", "program": "The DFT code, with our own scripts for combining those by Veithen, Gonze and Ghosez's formula", "known_error": "In our tests on ten bulk crystals with gaps over 1.5 eV in r²SCAN, a main entry was typically 16% from the measured one and 0.6 to 1.3 times it, but three or four times off against films of AlN and GaN, and other entries were rougher."}, "notes": ["r is in Voigt's notation, with x along a, y along b and z normal to both. Symmetry gives the entries that aren't listed, and all change sign in the inverted crystal.", "Each largest value is over all polarisations of the light and directions of the field. The field's sense, which isn't given, is the one that makes r positive, and its parts' signs follow that.", "A field E changes the refractive index n by −n³rE/2.", "The electrons' and the ions' parts are given for the six largest entries only.", "The remaining notes are on the crystal's structure and ground state.", "The gap in r²SCAN is typically 20 to 30% too narrow, by our tests."], "structure": {"cell": {"a": 7.623, "b": 10.638, "c": 5.431, "beta": 134.11}, "sites": [["Zn", "2a", 0, 0, 0], ["Ga", "2a", 0, 0.4975, 0], ["Ga", "2b", 0, 0.7401, 0.5], ["Se", "4c", 0.2324, 0.3619, 0.4951], ["S", "4c", 0.2434, 0.6241, -0.0026]], "relaxed_in": "r²SCAN", "starting_structure": "a calculated one from the Open Quantum Materials Database"}, "values": {"largest_r_pm_per_V": 3.4, "largest_n3r_pm_per_V": 51.4, "largest_n3r_over_the_permittivity_along_the_field_pm_per_V": 5.53, "of_the_largest_r": {"light_polarised": "at θ = 37° from z and φ = 92° from x", "field": "at θ = 31° from z and φ = 95° from x", "electrons_part_pm_per_V": 2.92, "ions_part_pm_per_V": 0.48, "clamped_permittivity_along_the_field": 9.38, "vibrations_that_give_most": [{"frequency_cm-1": 191, "part_pm_per_V": 0.3, "kinetic_energy": "46% on S, 26% on Ga and 22% on Se"}, {"frequency_cm-1": 209, "part_pm_per_V": 0.28, "kinetic_energy": "74% on Se and 16% on Zn"}, {"frequency_cm-1": 234, "part_pm_per_V": -0.24, "kinetic_energy": "69% on Se and 23% on Ga"}]}, "of_the_largest_n3r_over_the_permittivity": {"light_polarised": "at θ = 88° from z and φ = 36° from x", "field": "at θ = 89° from z and φ = 33° from x", "refractive_index": 2.47, "r_pm_per_V": 3.31, "electrons_part_pm_per_V": 3.08, "ions_part_pm_per_V": 0.24, "clamped_permittivity_along_the_field": 9.03, "vibrations_that_give_most": [{"frequency_cm-1": 137, "part_pm_per_V": 0.75, "kinetic_energy": "68% on Se and 30% on Ga"}, {"frequency_cm-1": 191, "part_pm_per_V": -0.39, "kinetic_energy": "46% on S, 26% on Ga and 22% on Se"}]}, "r_pm_per_V": {"r43": 3.02, "r12": -2.96, "r32": 2.81, "r61": -2.79, "r41": -0.22, "r63": -0.19, "r52": -0.17, "r22": -0.12}, "electrons_parts_pm_per_V": {"r43": 2.56, "r12": -2.65, "r32": 2.57, "r61": -2.62, "r41": -0.12, "r63": -0.12}, "ions_parts_pm_per_V": {"r43": 0.46, "r12": -0.31, "r32": 0.24, "r61": -0.17, "r41": -0.1, "r63": -0.07}, "refractive_indices_for_light_polarised": {"at θ = 83° from z and φ = 0° from x": 2.466, "at θ = 7° from z and φ = 180° from x": 2.472, "along b": 2.478}}, "ground_state": {"method": "r²SCAN", "program": "dft", "energy_above_hull_meV_per_atom": 6, "magnetic_order": "none"}, "notes_on_the_results": {"notes": ["The electrons' response keeps r²SCAN's own gap, which is about 2.3 eV on its k-mesh, though a mesh can miss the band edges. The cell is clamped, as above its acoustic resonances, so the part that a piezoelectric strain adds is left out.", "The product n³r is largest for about the same light and field as r."]}, "run_times": {"this_property": ["r²SCAN DFPT Raman tensors and χ⁽²⁾ with their ground state (7 atoms, 80 k-points, 441-point k-mesh for the density and further k-points of its own for the field's response): 3.0 min on 16 vCPUs (Intel Xeon).", "r²SCAN DFPT Γ-point phonons, permittivity and Born charges with their ground state (7 atoms, 96 k-points, further k-points of its own for the field's response): 79 s on 16 vCPUs (Intel Xeon).", "Together these used 68 vCPU-minutes."]}}